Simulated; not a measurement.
{"formula": "Ce6BO6N3", "space_group": "P2_1", "property": "relaxed structure and formation energy", "method": {"name": "r²SCAN", "program": "dft", "known_error": "On oxides and halides in our tests, it missed measured formation enthalpies by 0.07 eV per atom and volumes by 1% on average. Its competing phases and elements may have used any of our builds. Put on one zero, their energies agreed within 0.13 meV per atom in nine of ten, but about one magnetic run in fifty ended in another state."}, "notes": ["A learned potential took the relaxation's first steps, and DFT finished it. No distortion of lower symmetry was looked for, except any that an order of spins or orbitals brings, so the crystal may be unstable against one.", "The hull is built from a list of measured and predicted phases of these elements, in the same method. Most of those were relaxed by a learned potential and then loosely by DFT, which in a few left the potential's cell as it was.", "The states at the Fermi level are averaged over about 0.1 eV.", "A label such as Ce1 counts that element's sites, in the structure's order.", "The formation energy is relative to fcc Ce, α-rhombohedral B, O₂ molecules and N₂ molecules.", "r²SCAN leaves the 4f electron of trivalent Ce at the Fermi level, which can make an insulator a metal. A partly filled 4f shell has several states in r²SCAN, and a calculation can end in one that is up to 0.1 eV per atom above the lowest.", "Without a U, r²SCAN can turn an insulating oxide or halide with moments into a metal.", "r²SCAN can give a metal moments that are too large, or that the real one lacks, and can choose the wrong order.", "The moment on Ce is the spin alone, without the orbital moment, which opposes the spin and is usually larger."], "caution": "Some of these results are doubtful; see the notes after them.", "structure": {"cell": {"a": 3.594, "b": 10.762, "c": 12.372, "beta": 98.33}, "sites": [["Ce", "2a", 0.0455, 0, 0.0994], ["Ce", "2a", 0.1871, 0.1737, 0.3761], ["Ce", "2a", 0.1867, 0.8152, 0.3736], ["Ce", "2a", 0.2007, 0.4944, 0.3998], ["Ce", "2a", 0.4334, 0.1779, 0.8662], ["Ce", "2a", 0.4326, 0.8104, 0.8636], ["B", "2a", 0.3596, 0.4942, 0.7189], ["O", "2a", 0.0033, 0.2338, 0.0057], ["O", "2a", 0.1218, 0.638, 0.2442], ["O", "2a", 0.1231, 0.3506, 0.2466], ["O", "2a", 0.2817, 0.8337, 0.5655], ["O", "2a", 0.284, 0.1537, 0.5667], ["O", "2a", 0.4863, 0.9924, 0.9723], ["N", "2a", 0.2995, 0.494, 0.5988], ["N", "2a", 0.3888, 0.6126, 0.7791], ["N", "2a", 0.3896, 0.3765, 0.78]], "relaxed_in": "r²SCAN", "before_relaxation": {"source": "a guess, made by putting other elements into another crystal's structure, and relaxing or resizing it with learned potentials", "space_group": "Cmcm", "cell": {"a": 3.596, "b": 24.458, "c": 10.76}, "sites": [["Ce", "4c", 0, 0.0498, 0.25], ["Ce", "4c", 0, 0.8007, 0.25], ["Ce", "8f", 0, 0.1871, 0.0694], ["Ce", "8f", 0, 0.4328, 0.066], ["B", "4c", 0, 0.6411, 0.25], ["O", "4a", 0, 0, 0], ["O", "4c", 0, 0.4867, 0.25], ["O", "8f", 0, 0.123, 0.6076], ["O", "8f", 0, 0.2831, 0.089], ["N", "4c", 0, 0.7013, 0.25], ["N", "8f", 0, 0.3895, 0.6318]]}}, "values": {"formation_energy_eV_per_atom": -2.903, "energy_above_hull_meV_per_atom": 0, "cohesive_energy_eV_per_atom": 6.74, "band_gap_eV": 0.0, "states_at_fermi_level_per_eV_per_atom": 0.47, "unenhanced_sommerfeld_coefficient_mJ_per_K2_per_mol_of_atoms": 1.1, "density_g_per_cm3": 6.94, "volume_Å3_per_atom": 14.8, "magnetic_order": "ferrimagnetic", "kind_of_order_is_decided_in_this_method": false, "net_moment_μB_per_formula_unit": 3.75, "dimensions_of_bonding": 3, "is_polar": true, "nearest_neighbours_Å": {"B–N": 1.47, "Ce–O": 2.29}, "neighbours": {"Ce1": "4 O (2 at 2.37 to 2.39, 1 at 2.76 and 1 at 3.14 Å), 4 N at 2.62 to 2.69 Å and 2 B at 2.85 and 2.87 Å", "Ce2 and Ce3": "4 O at 2.34 to 2.61 Å and 4 N at 2.65 to 2.70 Å", "Ce4": "6 O at 2.43 to 2.53 Å and 1 N at 2.44 Å", "Ce5 and Ce6": "5 O at 2.29 to 2.55 Å and 1 N at 2.37 to 2.38 Å [CeO₅N octahedron, uneven bonds, angles 80 to 103°]", "B": "3 N at 1.47 Å", "O1": "6 Ce (5 at 2.54 to 2.76 and 1 at 3.14 Å)", "O2, O3 and O6": "4 Ce at 2.29 to 2.48 Å", "O4 and O5": "5 Ce at 2.34 to 2.61 Å", "N1, N2 and N3": "1 B at 1.47 Å and 5 Ce at 2.37 to 2.70 Å"}, "shortest_distances_of_other_pairs_Å": {"Ce–Ce": 3.46}, "lowest_mixture_of_other_formulas": [{"formula": "Ce2O3", "space_group": "Ia-3", "share_of_atoms": 0.625, "formation_energy_eV_per_atom": -3.656, "structure_is_from": "the Materials Project"}, {"formula": "Ce15B8N25", "space_group": "R-3c", "share_of_atoms": 0.25, "formation_energy_eV_per_atom": -1.607, "structure_is_from": "the Materials Project"}, {"formula": "Ce3B2N4", "space_group": "Immm", "share_of_atoms": 0.094, "formation_energy_eV_per_atom": -1.551, "structure_is_from": "the Materials Project"}, {"formula": "CeN", "space_group": "Fm-3m", "share_of_atoms": 0.031, "formation_energy_eV_per_atom": -1.7, "structure_is_from": "the Materials Project"}], "energy_above_that_mixture_meV_per_atom": -18}, "notes_on_the_results": {"notes": ["The crystal's structure is within 0.1 Å of space group Cmc2_1.", "The crystal's relaxation began in space group Cmcm with 32 atoms in the primitive cell, and didn't keep that symmetry.", "Through its 4 to 6 O and 1 to 4 N, each Ce shares faces with 0 to 3 Ce, edges with 6 to 10 Ce and 0 to 2 B, and corners with 5 to 8 Ce and 0 to 1 B. Through its 3 N, B shares edges with 6 Ce, and corners with 3 Ce.", "Another structure of this formula, one built by analogy with a form of La₆BO₆N₃, in space group Cmcm, lies 2 meV per atom above the crystal, which counts as a tie, and has nearly the same volume.", "The magnetic order is undecided, since the lowest states are too close to rank with confidence."]}, "run_times": {"relaxation_and_ground_state": ["The learned potential PET-MAD, first guess at the structure, which DFT may not use (32 atoms): 14 s on 4 vCPUs (Intel Xeon).", "r²SCAN single point, 58 runs (spin-polarised): from 93 s (32 atoms, 80 k-points, light settings) to 65 min (64 atoms, 40 k-points, light settings) on 16 vCPUs, summing to 23 h.", "r²SCAN single point, 5 runs (spin-polarised): from 31 min (32 atoms, 240 k-points) to 2.4 h (64 atoms, 120 k-points) on 32 vCPUs (Intel Xeon), summing to 7.9 h.", "r²SCAN relaxation, 5 runs (32 atoms, spin-polarised): from 14 min (144 k-points, 2 steps) to 46 min (240 k-points, 7 steps) on 16 vCPUs (Intel Xeon), summing to 2.6 h.", "r²SCAN relaxation, 4 runs (64 atoms, spin-polarised): from 2.0 h (54 k-points, 8 steps) to 2.6 h (120 k-points, 4 steps) on 32 vCPUs (Intel Xeon), summing to 9.0 h.", "r²SCAN single point, 9 runs: from 9 s (32 atoms, 80 k-points, light settings) to 5.9 min (64 atoms, 40 k-points, spin-polarised, light settings) on 16 vCPUs, summing to 24 min.", "r²SCAN single point, with its SCF unconverged, 9 runs (spin-polarised): from 2.3 min (32 atoms, 80 k-points, light settings) to 37 min (64 atoms, 112 k-points) on 16 vCPUs, summing to 2.2 h.", "r²SCAN relaxation, 6 runs (64 atoms, spin-polarised): from 2.8 min (54 k-points, 5 steps) to 35 min (48 k-points, 10 steps) on 16 vCPUs, summing to 99 min.", "r²SCAN relaxation, 2 runs (64 atoms, 120 k-points, spin-polarised): 11 min (4 steps) and 12 min (5 steps) on 32 vCPUs (AMD EPYC).", "r²SCAN relaxation, with its SCF unconverged, 4 runs (64 atoms, spin-polarised): from 13 min (54 k-points) to 26 min (112 k-points) on 16 vCPUs, summing to 81 min.", "r²SCAN single point with band energies (32 atoms, 198 k-points, bands at 228 k-points, spin-polarised): 6.3 min on 16 vCPUs (AMD EPYC).", "Together these used 1052 vCPU-hours."]}}